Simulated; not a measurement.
{"formula": "Cd2SnBr6", "space_group": "C2/m", "property": "effective masses", "method": {"name": "r²SCAN+rVV10 without spin–orbit coupling or phonons, as the bare bands' conductivity masses, averaged over each edge's carriers at 300 K", "program": "The DFT code and BoltzTraP2 26.3.1", "known_error": "In our tests against HSE06 with spin–orbit coupling, r²SCAN's mean masses were 8% off for the electrons of 12 semiconductors and 13% off for the holes of nine, which were mostly too light."}, "notes": ["A carrier's mass is the harmonic mean over directions.", "The distance to the next band is the least at one k-point, among the states within 0.1 eV of the edge.", "Spin–orbit coupling on its heavy atoms can change the masses markedly.", "Coordinates of k are in the reciprocal axes of the conventional cell.", "The remaining notes are on the crystal's structure and ground state.", "The gap of a halide in r²SCAN+rVV10 is typically 25 to 35% too narrow, by our tests."], "values": {"electron_mass_mₑ": 0.57, "electron_masses_by_direction_mₑ": {"along b": 0.4, "along c": 0.55, "normal to the bc plane": 1.0}, "electron_mass_within_layers_mₑ": 0.53, "electron_density_of_states_mass_mₑ": 0.6, "effective_density_of_conduction_states_at_300_K_per_cm3": 1.2e+19, "conduction_bottom_at": "Γ", "distance_to_the_next_conduction_band_eV": 0.49, "hole_mass_mₑ": 1.4, "hole_masses_by_direction_mₑ": {"along c": 0.65, "along b": 1.7, "normal to the bc plane": 29}, "hole_mass_within_layers_mₑ": 1.6, "hole_density_of_states_mass_mₑ": 3.7, "effective_density_of_valence_states_at_300_K_per_cm3": 1.8e+20, "valence_top_at": "near k = (0.96, 0.15, −0.5)", "distance_to_the_next_valence_band_eV": 1.16}, "structure": {"cell": {"a": 17.166, "b": 4.064, "c": 8.002, "beta": 99.55}, "sites": [["Cd", "4i", 0.3306, 0, 0.6593], ["Sn", "2a", 0, 0, 0], ["Br", "4i", 0.1753, 0, 0.1023], ["Br", "4i", 0.1672, 0, 0.5808], ["Br", "4i", 0.495, 0, 0.7282]], "relaxed_in": "r²SCAN+rVV10", "starting_structure": "a calculated one from the Alexandria database"}, "ground_state": {"method": "r²SCAN+rVV10", "program": "dft", "energy_above_hull_meV_per_atom": 26, "magnetic_order": "none"}, "run_times": {"this_property": ["r²SCAN+rVV10 single point with band energies, 5 runs (9 atoms, 36 k-points): from 3 s (bands at 58 k-points) to 23 s (bands at 320 k-points) on 16 vCPUs, summing to 64 s.", "r²SCAN+rVV10 single point with band energies (9 atoms, 36 k-points, bands at 1 k-point): 10 s on 4 vCPUs (Intel Xeon).", "BoltzTraP2, band interpolation and Boltzmann transport (9 atoms, 3 bands, 573 irreducible k-points): 9 s on 4 vCPUs (AMD EPYC).", "Together these used 18 vCPU-minutes."]}}